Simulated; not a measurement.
{"title": "SiCl₂ leaving (*Si)SiCl₃, on Si(111), with one H on each top Si atom", "sort": "elimination of a divalent product", "process": "chemical etching, by neutral molecules or atoms in a vacuum, with no ions, light or solvent", "equation": "(*Si)SiCl₃ → *SiCl + SiCl₂(g)", "notation": "A star marks an atom that is bound to the rest of the solid, a dot a dangling bond, and (g) one molecule or atom in the gas.", "surface": "Si(111), with one H on each top Si atom. In place of one H, a further Si atom with Cl, Cl and Cl was bound to the surface.", "series": [{"series": "A surface atom hands back one end group and leaves with two (the surface: Si(111), with one H on each top Si atom; the site: 1; the atom's bonds to the solid: 1; the added atom: Si; the group that moves: Cl)", "what_changes": "the atom's end groups", "here": "Cl₃"}, {"series": "A surface atom hands back one end group and leaves with two (the surface: Si(111), with one H on each top Si atom; the site: 1; the atom's end groups: X₃; the atom's bonds to the solid: 1; the added atom: Si; the group that moves: X)", "what_changes": "the halogen X", "here": "Cl"}], "method": {"slab": "The slab was cut from the bulk crystal, with 3 bilayers and an H-capped back. The lowest bilayer and its H are held. For this record DFT relaxed all but the 27 held atoms of the slab's 75 (Si₅₅H₁₇Cl₃), in a periodic cell of 11.53 by 11.53 Å at 120° (1.15 nm²) that is 27.5 Å high.", "dft": "Plane-wave PAW DFT, with a cutoff of 510 eV (around which the plane waves fade out), a 2×2 mesh of k-points shifted from Γ by 0.5 and 0.5 of a step, Gaussian smearing of 0.01 eV and a dipole correction. Each gas is one molecule in a box, at the same cutoff. Structures were converged on r²SCAN+rVV10's own forces, to 0.03 eV/Å unless a doubt says otherwise, by our optimiser, in which a learned potential only chooses the next point. Each energy is then a single point with a search for lower electronic states, magnetic ones included. The values in HSE06-D3(BJ), rev-vdW-DF2, RPBE and ωB97M-V are such single points on r²SCAN+rVV10's structures, and not those methods' own minima or saddles. RPBE has no dispersion term, so can put a state that dispersion binds, as it does a large adsorbed molecule, far too high. The values on a finer k-mesh are single points on the same structures.", "search": "Paths were searched with the potential PET-MAD (PET-MAD-S 1.6, learned from r²SCAN without spin), with D3(BJ) added. From 3 choices of reacting atoms it relaxed 104 poses with the bonds half made, tried to climb from 10 of them to saddles, and drove the bonds from 10 other starts, and found 20 paths, repeats included. 4 of the lowest paths were then tried in DFT. The record gives the lowest, preferring those without side reactions. Each saddle has a negative curvature in DFT, and was followed down on both sides. A lower path, or another reaction altogether, may exist. Beside those counts, a second search from 32 new starts, with another learned potential, offered DFT two further paths. The path that is given came from it. The lowest product was also sought by a second search, from new starts.", "clusters": "A value “on a cluster” is the slab's in ωB97M-V, plus the named method's less ωB97M-V's on H9Cl3Si5, which is cut from each structure around the reacting atoms, with H on its 9 cut bonds. A gas is its own cluster. Those runs are the DFT code's, all-electron and scalar-relativistic, with the functionals in x2c-TZVPPall with added diffuse functions, and with no counterpoise correction. CCSD(T) is on restricted Hartree–Fock orbitals, with a frozen core and frozen natural orbitals, in x2c-TZVPPall, and MP2 adds the step to x2c-QZVPPall with diffuse functions, without extrapolating. Whatever the cluster leaves out, such as most of a molecule's binding by dispersion, stays the hybrid's. As a test of the cut, the change from r²SCAN+rVV10 to ωB97M-V in the barrier differs by 0.04 eV between cluster and slab, or 2% of that value.", "zero_point_terms": "They are harmonic, from the vibrations of 8 atoms at and around the reacting bonds, with all the others held.", "warnings": "The optimiser's points go through the program's interface for dynamics, which can warn of a trajectory's energy whenever the search jumps to an unrelated structure. A real change of electronic state at a given structure shows against its single point, and is then listed as a doubt."}, "known_errors": ["Against seven measured activation energies of eliminations from silanes, halodisilanes and germanes in the gas, r²SCAN+rVV10 with zero-point terms was off by 0.18 eV on average (8%), and missed our mark on the changes between like reactions (0.28 eV off, or about 100% of their mean size). On those molecules ωB97M-V (7%) and CCSD(T) (5%) met our marks. Taking SiF₂, SiCl₂, GeCl₂ or GeBr₂ out of a whole dimer on a perfect (100) terrace needed about twice the energy that their measured desorption temperatures imply (2.1 eV or 93% more, for an assumed prefactor of 10¹⁴ per second), which missed our mark, so a real face probably loses them by another route.", "In a random 44 steps with a whole barrier, a harder search from another seed moved that by a mean 0.04 eV (3%), and lowered no highest saddle by over 0.05 eV, but in two it found only a barrier 0.3 or 0.5 eV (5 or 48%) higher. Of eight with a partial or stray path, it lowered one by 1.05 eV (75% of those barriers' mean). Of 11 with no barrier, it gave a saddle in one. ", "Energies are electronic ones, extrapolated to no smearing, with no zero-point, thermal or entropy terms and no spin–orbit coupling. They hold for this slab and coverage, and the slab's size wasn't varied for this case."], "reacting_bonds": {"mechanism_searched": "The reacting Si atom hands Cl to the Si atom below it, and leaves.", "site_and_mechanism": "directly", "bonds_to_form": ["Si46–Cl73"], "bonds_to_break": ["Si72–Cl73", "Si72–Si46"]}, "outcome": "One saddle was found on the path. The step's largest rise is from the surface before the step to the products apart.", "values": [{"quantity": "barrier", "definition": "The energy of the saddle less that of the surface before the step. The path itself starts 0.06 eV above the latter, and no barrier between those two was calculated.", "eV": {"r²SCAN+rVV10": 1.92, "CCSD(T) on a cluster": 2.06, "HSE06-D3(BJ)": 1.93, "rev-vdW-DF2": 1.67, "RPBE": 1.71, "ωB97M-V": 1.9, "r²SCAN+rVV10 on a finer k-mesh": 1.92}, "agreement": "The slab's 4 methods with dispersion span 0.26 eV, or 14% of r²SCAN+rVV10's value.", "zero_point_term_to_add_eV": {"r²SCAN+rVV10": -0.04}}, {"quantity": "reverse barrier", "definition": "The energy of the saddle less that of the path's end.", "eV": {"r²SCAN+rVV10": 0.2, "CCSD(T) on a cluster": 0.39, "HSE06-D3(BJ)": 0.21, "rev-vdW-DF2": 0.26, "RPBE": 0.52, "ωB97M-V": 0.4, "r²SCAN+rVV10 on a finer k-mesh": 0.2}, "agreement": "The slab's 4 methods with dispersion span 0.20 eV, or 100% of r²SCAN+rVV10's value.", "zero_point_term_to_add_eV": {"r²SCAN+rVV10": 0.0}}, {"quantity": "largest rise", "definition": "Each method's own largest rise from one state to a later one, between the reactants and the products, among the states that it calculated. In r²SCAN+rVV10 it's from the surface before the step to the products apart.", "eV": {"r²SCAN+rVV10": 2.0, "CCSD(T) on a cluster": 2.06, "HSE06-D3(BJ)": 2.14, "rev-vdW-DF2": 1.69, "RPBE": 1.71, "ωB97M-V": 1.9, "r²SCAN+rVV10 on a finer k-mesh": 2.01}, "agreement": "The slab's 4 methods with dispersion span 0.45 eV, or 23% of r²SCAN+rVV10's value.", "zero_point_term_to_add_eV": {"r²SCAN+rVV10": -0.06}}, {"quantity": "reaction energy", "definition": "The energy of the products apart less that of the surface before the step. It's negative where the step releases energy. The surface after was relaxed from this path's end, and may not be in its lowest form.", "eV": {"r²SCAN+rVV10": 2.0, "CCSD(T) on a cluster": 1.93, "HSE06-D3(BJ)": 2.14, "rev-vdW-DF2": 1.69, "RPBE": 1.05, "ωB97M-V": 1.8, "r²SCAN+rVV10 on a finer k-mesh": 2.01}, "agreement": "The slab's 4 methods with dispersion agree on the sign, and span 0.45 eV, or 23% of r²SCAN+rVV10's value. RPBE, without dispersion, has the same sign as r²SCAN+rVV10.", "zero_point_term_to_add_eV": {"r²SCAN+rVV10": -0.06}}, {"quantity": "reaction energy before anything leaves", "definition": "The energy of the path's end less that of the surface before the step.", "eV": {"r²SCAN+rVV10": 1.72, "CCSD(T) on a cluster": 1.66, "HSE06-D3(BJ)": 1.72, "rev-vdW-DF2": 1.41, "RPBE": 1.19, "ωB97M-V": 1.5, "r²SCAN+rVV10 on a finer k-mesh": 1.73}, "agreement": "The slab's 4 methods with dispersion agree on the sign, and span 0.31 eV, or 18% of r²SCAN+rVV10's value. RPBE, without dispersion, has the same sign as r²SCAN+rVV10.", "zero_point_term_to_add_eV": {"r²SCAN+rVV10": -0.05}}, {"quantity": "desorption energy of what leaves", "definition": "The energy of the products apart less that of the path's end. It includes the surface's relaxation afterwards, and no barrier to it was searched for.", "eV": {"r²SCAN+rVV10": 0.28, "CCSD(T) on a cluster": 0.26, "HSE06-D3(BJ)": 0.42, "rev-vdW-DF2": 0.28, "RPBE": -0.14, "ωB97M-V": 0.3, "r²SCAN+rVV10 on a finer k-mesh": 0.28}, "agreement": "The slab's 4 methods with dispersion agree on the sign, and span 0.14 eV, or 50% of r²SCAN+rVV10's value. RPBE, without dispersion, has the opposite sign to r²SCAN+rVV10.", "zero_point_term_to_add_eV": {"r²SCAN+rVV10": -0.01}}], "rate_constants": {"about": "log₁₀ of rates in s⁻¹ over one saddle at one site, by harmonic transition-state theory. Each takes its method's energies, and r²SCAN+rVV10's quantum vibrations of the atoms that the zero-point terms cover, with those under 50 cm⁻¹ raised to that. The spread is that of the methods with dispersion. It isn't the whole error, since tunnelling, other paths, anharmonic motion and the other atoms' entropy are left out. None is given where a barrier is too low for the theory, or from a molecule that the method binds by under 3kT. They haven't been checked against measurements, and aren't rates of growth or etching.", "tables": [{"of": "From the surface before the step over the saddle.", "rates": [{"celsius": 25, "log10_per_second": {"r²SCAN+rVV10": -19.1, "CCSD(T) on a cluster": -21.3, "HSE06-D3(BJ)": -19.2, "rev-vdW-DF2": -14.9, "RPBE": -15.5, "ωB97M-V": -18.8}, "spread_in_decades": 6.4}, {"celsius": 250, "log10_per_second": {"r²SCAN+rVV10": -5.2, "CCSD(T) on a cluster": -6.5, "HSE06-D3(BJ)": -5.3, "rev-vdW-DF2": -2.8, "RPBE": -3.2, "ωB97M-V": -5.0}, "spread_in_decades": 3.7}, {"celsius": 600, "log10_per_second": {"r²SCAN+rVV10": 2.2, "CCSD(T) on a cluster": 1.4, "HSE06-D3(BJ)": 2.1, "rev-vdW-DF2": 3.6, "RPBE": 3.4, "ωB97M-V": 2.3}, "spread_in_decades": 2.2}]}, {"of": "Backwards from the path's end over the saddle.", "rates": [{"celsius": 25, "log10_per_second": {"r²SCAN+rVV10": 8.4, "CCSD(T) on a cluster": 5.1, "HSE06-D3(BJ)": 8.2, "rev-vdW-DF2": 7.2, "RPBE": null, "ωB97M-V": 4.9}, "spread_in_decades": 3.5}, {"celsius": 250, "log10_per_second": {"r²SCAN+rVV10": 9.8, "CCSD(T) on a cluster": 7.9, "HSE06-D3(BJ)": 9.7, "rev-vdW-DF2": 9.1, "RPBE": null, "ωB97M-V": 7.8}, "spread_in_decades": 2.0}, {"celsius": 600, "log10_per_second": {"r²SCAN+rVV10": 10.6, "CCSD(T) on a cluster": 9.4, "HSE06-D3(BJ)": 10.5, "rev-vdW-DF2": 10.2, "RPBE": null, "ωB97M-V": 9.4}, "spread_in_decades": 1.2}]}]}, "notes": ["A separate search over sites and conformers found no product of this equation alone that lies more than 0.05 eV below this path's."], "states": {"about": "All of these are r²SCAN+rVV10's, unless a key names another method. An atom's number is its place in the cell, and a bonded neighbour is any atom within about 1.3 times the sum of the covalent radii, which at a saddle can be a mere contact. Energies count from the surface before the step, with any arriving gas far away. An imaginary wavenumber is from DFT's curvature along a direction that the optimiser's model gave, so its size is a lower limit. Bader's charges are left out where their basins were doubtful, and on a slab with covalent bonds between like atoms, where their signs can mislead. Löwdin's are on another scale, and are too positive by the electrons that their orbitals miss, as their mean shows. A slab's gap and edges are those of the whole thin slab at its k-points, surface states and underside included, so they aren't the material's own. Those points omit Γ, so they can overstate even the slab's gap, and serve only to compare states. Where a molecule has no bound empty level, its LUMO is a state of its box. The dipole is the whole cell's, and is positive where its positive end is on top.", "in_order": [{"state": "the surface before the step", "is": "a minimum", "energy_eV": 0.0, "lengths_Å": {"Si46–Cl73": 3.64, "Si72–Cl73": 2.05, "Si72–Si46": 2.34}, "bonded_neighbours_Å": {"Si46": "Si72 2.34, Si43 2.35, Si45 2.35, Si37 2.35", "Si72": "Cl75 2.05, Cl73 2.05, Cl74 2.05, Si46 2.34", "Cl73": "Si72 2.05"}, "loewdin_charges_e": {"Si46": -0.01, "Si72": 0.92, "Cl73": -0.21, "mean of all atoms": 0.04}, "gap_eV": {"r²SCAN+rVV10": 1.42, "HSE06-D3(BJ)": 1.85}, "band_edges_from_the_vacuum_eV": {"r²SCAN+rVV10": {"highest_filled": -5.36, "lowest_empty": -3.93}, "HSE06-D3(BJ)": {"highest_filled": -5.62, "lowest_empty": -3.77}}, "dipole_e_Å": -0.2}, {"state": "the path's start", "is": "a minimum", "energy_eV": 0.06, "lengths_Å": {"Si46–Cl73": 3.67, "Si72–Cl73": 2.05, "Si72–Si46": 2.36}}, {"state": "the saddle", "is": "a saddle", "energy_eV": 1.92, "lengths_Å": {"Si46–Cl73": 2.34, "Si72–Cl73": 2.33, "Si72–Si46": 2.72}, "angles_deg": {"Si72–Cl73–Si46": 71, "Si72–Si46–Cl73": 54}, "imaginary_wavenumber_per_cm": 129, "bonded_neighbours_Å": {"Si46": "Cl73 2.34, Si43 2.35, Si45 2.36, Si37 2.38", "Si72": "Cl74 2.08, Cl75 2.08, Cl73 2.33", "Cl73": "Si72 2.33, Si46 2.34"}, "loewdin_charges_e": {"Si46": 0.28, "Si72": 0.6, "Cl73": -0.14, "mean of all atoms": 0.04}, "gap_eV": {"r²SCAN+rVV10": 1.43, "HSE06-D3(BJ)": 1.85}, "dipole_e_Å": -0.31}, {"state": "the path's end", "is": "a minimum", "energy_eV": 1.72, "lengths_Å": {"Si46–Cl73": 2.12, "Si72–Cl73": 2.92, "Si72–Si46": 4.3}, "bonded_neighbours_Å": {"Si46": "Cl73 2.12, Si37 2.34, Si43 2.34, Si45 2.35", "Si72": "Cl74 2.09, Cl75 2.09", "Cl73": "Si46 2.12"}, "loewdin_charges_e": {"Si46": 0.36, "Si72": 0.52, "Cl73": -0.19, "mean of all atoms": 0.04}, "gap_eV": {"r²SCAN+rVV10": 1.42, "HSE06-D3(BJ)": 1.84}, "dipole_e_Å": -0.48}, {"state": "the surface after the step", "is": "a minimum", "lengths_Å": {"Si46–Cl73": 2.09}, "bonded_neighbours_Å": {"Si46": "Cl73 2.09, Si37 2.35, Si45 2.35, Si43 2.35", "Cl73": "Si46 2.09"}, "loewdin_charges_e": {"Si46": 0.38, "Cl73": -0.25, "mean of all atoms": 0.04}, "gap_eV": {"r²SCAN+rVV10": 1.42, "HSE06-D3(BJ)": 1.84}, "band_edges_from_the_vacuum_eV": {"r²SCAN+rVV10": {"highest_filled": -5.25, "lowest_empty": -3.83}, "HSE06-D3(BJ)": {"highest_filled": -5.49, "lowest_empty": -3.65}}, "dipole_e_Å": -0.13}, {"state": "the leaving gas", "is": "a molecule of SiCl₂", "bonded_neighbours_Å": {"Si72": "Cl75 2.08, Cl74 2.08"}, "loewdin_charges_e": {"Si72": 0.6, "mean of all atoms": 0.06}, "homo_lumo_gap_eV": {"r²SCAN+rVV10": 3.3, "HSE06-D3(BJ)": 4.12}}]}, "structures": {"about": "Positions in Å of the reacting groups and the atoms that hold them, with the vacuum along +z. The minima and saddles are r²SCAN+rVV10's. The slab is periodic in its plane, so two bonded atoms may be printed a cell apart.", "the path's start": "Si37 5.77 5.55 13.81; Si43 1.91 5.55 13.81; Si45 3.84 2.21 13.80; Si46 3.84 4.44 14.57; Si72 3.84 4.44 16.93; Cl73 5.48 5.40 17.71; Cl74 2.19 5.37 17.71; Cl75 3.85 2.54 17.71", "the saddle": "Si37 5.74 5.54 13.74; Si43 1.88 5.55 13.81; Si45 3.84 2.19 13.83; Si46 3.81 4.43 14.56; Si72 2.68 3.62 16.90; Cl73 4.51 5.05 16.71; Cl74 1.59 4.72 18.28; Cl75 3.60 2.15 18.04", "the path's end": "Si37 5.78 5.56 13.75; Si43 1.90 5.56 13.77; Si45 3.84 2.20 13.78; Si46 3.85 4.44 14.46; Si72 1.79 3.21 18.04; Cl73 3.96 4.52 16.57; Cl74 1.60 4.91 19.23; Cl75 3.22 2.10 19.09"}, "run_times": ["relaxations with the learned potential PET-MAD and D3(BJ) (75 atoms): 45 s on 8 vCPUs (AMD EPYC).", "r²SCAN+rVV10 relaxation, with the learned potential PET-MAD choosing the steps, 7 runs (72 to 75 atoms): 23 to 51 s each on 16 vCPUs (AMD EPYC).", "r²SCAN+rVV10 single point, with a search for lower electronic states, 11 runs (72 to 75 atoms): 38 to 151 s each on 16 vCPUs (AMD EPYC, Intel Xeon).", "search for the step's paths with the learned potential PET-MAD and D3(BJ) (75 atoms): 464 s on 16 vCPUs (AMD EPYC).", "starts for a second search with the learned potential PET-MAD and D3(BJ) (75 atoms): 110 s on 8 vCPUs (Intel Xeon).", "searches for saddles and their ends with a learned potential, and not DFT (75 atoms): 14 s on one shared H100.", "single points on a second search's paths with the learned potential PET-MAD and D3(BJ) (75 atoms): 18 s on 4 vCPUs (AMD EPYC).", "r²SCAN+rVV10 search for saddles and their ends in the DFT code, with the learned potential PET-MAD choosing the steps (75 atoms): 542 s on 16 vCPUs (Intel Xeon).", "search for the lowest product with the learned potential PET-MAD and D3(BJ) (75 atoms): 101 s on 16 vCPUs (AMD EPYC).", "first guesses at the step's saddles with the learned potential PET-MAD and D3(BJ) (75 atoms): 197 s on 16 vCPUs (AMD EPYC).", "relaxations with a learned potential, and not DFT (72 atoms): 6 s on one shared H100.", "checks of the proposed structures with the learned potential PET-MAD and D3(BJ) (75 atoms): 25 s on 8 vCPUs (AMD EPYC).", "r²SCAN+rVV10 relaxation of a molecule in the DFT code, with the learned potential PET-MAD choosing the steps (3 atoms): 11 s on 8 vCPUs (AMD EPYC).", "r²SCAN+rVV10 single point of a molecule in the DFT code, with a search for lower electronic states, 2 runs (3 atoms): 20 to 22 s each on 8 vCPUs (AMD EPYC).", "rev-vdW-DF2 single point of a molecule in the DFT code, with a search for lower electronic states (3 atoms): 14 s on 8 vCPUs (Intel Xeon).", "RPBE single point of a molecule in the DFT code, with a search for lower electronic states (3 atoms): 7 s on 8 vCPUs (AMD EPYC).", "HSE06-D3(BJ) single point of a molecule in the DFT code, with a search for lower electronic states (3 atoms): 13 s on 8 vCPUs (Intel Xeon).", "ωB97M-V single point of a molecule in the DFT code, with a search for lower electronic states (3 atoms): 24 s on 8 vCPUs (AMD EPYC).", "rev-vdW-DF2 single point, with a search for lower electronic states (75 atoms): 49 s on 16 vCPUs (AMD EPYC).", "RPBE single point, with a search for lower electronic states (75 atoms): 39 s on 16 vCPUs (AMD EPYC).", "HSE06-D3(BJ) single point, with a search for lower electronic states (75 atoms): 14 s on one H200.", "ωB97M-V single point, with a search for lower electronic states (75 atoms): 39 s on one H200.", "rev-vdW-DF2 single points on 3 structures in the DFT code, with a search for lower electronic states (75 atoms): 100 s on 16 vCPUs (AMD EPYC).", "RPBE single points on 3 structures in the DFT code, with a search for lower electronic states (75 atoms): 88 s on 16 vCPUs (AMD EPYC).", "HSE06-D3(BJ) single points on 3 structures in the DFT code, with a search for lower electronic states (75 atoms): 34 s on one H200.", "ωB97M-V single points on 3 structures in the DFT code, with a search for lower electronic states (75 atoms): 102 s on one H200.", "r²SCAN+rVV10 single points on 3 structures in the DFT code, with a search for lower electronic states (75 atoms): 368 s on 16 vCPUs (AMD EPYC).", "r²SCAN+rVV10 force constants by finite differences in the DFT code, 4 runs (72 to 75 atoms): 152 to 411 s each on 16 vCPUs (AMD EPYC).", "r²SCAN+rVV10 force constants by finite differences in the DFT code (3 atoms): 34 s on 8 vCPUs (AMD EPYC).", "single points of a molecule or a capped cluster in HSE06-D3(BJ), ωB97M-V, r²SCAN+rVV10, in a triple-zeta basis, in the DFT code, 5 runs (3 to 17 atoms): 4 to 20 s each on 8 vCPUs (AMD EPYC, Intel Xeon).", "CCSD(T) of a molecule or a capped cluster in a triple-zeta basis, with MP2 in a quadruple-zeta one, in the DFT code, 3 runs (17 atoms): 59 to 107 s each on 16 vCPUs (AMD EPYC).", "CCSD(T) of a molecule or a capped cluster in a triple-zeta basis, with MP2 in a quadruple-zeta one, in the DFT code, 2 runs (3 to 14 atoms): 7 to 36 s each on 8 vCPUs (AMD EPYC)."]}